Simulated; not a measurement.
{"formula": "La4Ti3O12", "space_group": "R-3", "property": "Seebeck coefficient against doping and temperature", "of": {"carriers": "electrons"}, "method": {"name": "Boltzmann equation at a constant relaxation time, on r²SCAN's bands with spin–orbit coupling", "program": "The DFT code and BoltzTraP2 26.3.1", "known_error": "In our only tests with gaps over 1 eV in r²SCAN, on three oxides and TiCoSb, whose gaps reach 2.2 eV, it fell short of all 14 measured coefficients, typically by a third. Our checks add no k-points between the lines that a note describes, so a value can occasionally be off by several times what they show, above all where many bands cross near an edge, as in a supercell."}, "notes": ["Each mass is that of one parabolic band with as many electrons and the same conductivity or Seebeck coefficient.", "While one sign of carrier conducts, the coefficient depends on how the relaxation time changes with energy, and not on its length. The second set of values has scattering in proportion to the density of states, which in doped crystals missed measurements by more, nearly always falling short, and sometimes had the wrong sign.", "Doping only moves the Fermi level in the static crystal's bands, which is crude at 10²¹ per cm³. Phonon drag and polarons are left out, and whether the crystal can be so doped or so heated isn't calculated.", "The remaining notes are on the crystal's structure and ground state.", "In a wide-gap oxide of Ti, V, Nb, Ta, Mo or W, the gap in r²SCAN is typically 0 to 15% below the measured edge of absorption, by our tests."], "caution": "Some of these results are doubtful; see the notes after them.", "structure": {"cell": {"a": 5.562, "c": 26.213}, "sites": [["La", "6c", 0, 0, 0.134], ["La", "6c", 0, 0, 0.2877], ["Ti", "3a", 0, 0, 0], ["Ti", "6c", 0, 0, 0.4245], ["O", "18f", -0.0011, 0.4408, 0.2921], ["O", "18f", 0.0056, 0.5697, 0.8778]], "relaxed_in": "r²SCAN", "starting_structure": "a measured one from the Crystallography Open Database"}, "values": {"net_doping_per_cm3": [1e+18, 1e+19, 1e+20, 1e+21], "seebeck_coefficient_microvolt_per_K": {"300 K": [-791, -592, -396, -208], "600 K": [-840, -642, -443, -243], "900 K": [-856, -658, -459, -258]}, "seebeck_coefficient_with_scattering_by_density_of_states_microvolt_per_K": {"300 K": [-678, -481, -294, -169], "600 K": [-827, -629, -432, -245], "900 K": [-861, -662, -464, -267]}, "seebeck_coefficient_by_axis_microvolt_per_K": {"a": {"300 K": [-796, -598, -401, -210], "600 K": [-842, -644, -445, -245], "900 K": [-857, -659, -460, -259]}, "c": {"300 K": [-674, -476, -280, -100], "600 K": [-752, -554, -355, -159], "900 K": [-798, -600, -402, -206]}}, "conductivity_over_relaxation_time_1e18_per_ohm_m_s": {"300 K": [0.0077, 0.077, 0.77, 7.5], "600 K": [0.007, 0.07, 0.7, 6.9], "900 K": [0.0063, 0.063, 0.63, 6.2]}, "conductivity_over_relaxation_time_by_axis_1e18_per_ohm_m_s": {"a": {"300 K": [0.011, 0.11, 1.1, 11], "600 K": [0.01, 0.1, 1.0, 10], "900 K": [0.0094, 0.094, 0.94, 9.2]}, "c": {"300 K": [0.001, 0.01, 0.097, 0.6], "600 K": [0.00041, 0.0041, 0.04, 0.32], "900 K": [0.00026, 0.0026, 0.026, 0.23]}}, "fermi_level_above_the_conduction_band_bottom_eV": {"300 K": [-0.15, -0.09, -0.03, 0.03], "600 K": [-0.38, -0.26, -0.14, -0.01], "900 K": [-0.61, -0.44, -0.26, -0.07]}, "conductivity_mass_in_electron_masses": {"300 K": [3.7, 3.7, 3.7, 3.8], "600 K": [4.0, 4.0, 4.0, 4.1], "900 K": [4.4, 4.4, 4.5, 4.5]}, "seebeck_mass_in_electron_masses": {"300 K": [10, 10, 10, 10], "600 K": [7.3, 7.3, 7.3, 6.9], "900 K": [5.5, 5.5, 5.5, 5.2]}, "highest_power_factor_over_relaxation_time_1e10_W_per_m_K2_s": {"300 K": 32, "600 K": 41, "900 K": 42}, "doping_at_that_power_factor_per_cm3": {"300 K": 1e+21, "600 K": 1e+21, "900 K": 1e+21}, "seebeck_coefficient_at_that_power_factor_microvolt_per_K": {"300 K": -208, "600 K": -243, "900 K": -258}, "gap_of_these_bands_eV": 3.42}, "ground_state": {"method": "r²SCAN", "program": "dft", "energy_above_hull_meV_per_atom": 9, "magnetic_order": "none"}, "notes_on_the_results": {"notes": ["The bands have a gap of 3.42 eV, against a gap of 3.44 eV without spin–orbit coupling. r²SCAN puts empty f bands too low and filled ones too high, so these results would be unreliable if the narrow f bands of La lay near a band edge, which this calculation doesn't tell.", "Within 0.3 eV of their bottom, the conduction bands have minima at Γ (one valley), at Γ (one valley, 0.02 eV higher) and at Γ (one valley, 0.07 eV higher).", "The sums count the calculated bands' states within 1.2 eV of the band edges, with BoltzTraP2's limit on the Fermi function's argument (fd._FD_XMAX) set to 60. For the second set, our script finds the mean squared velocity at each energy in bins of 0.005 meV, on up to eight randomly shifted k-meshes.", "BoltzTraP2 interpolated the bands from 482 k-points that symmetry leaves distinct, and misses further points near the edges by about 1 meV. The crystal's lattice planes lie up to 8.7 Å apart, so each k-point near a band edge was put on a line of 16 across the zone, at right angles to those planes. As a check, the sums were repeated with lines of half as many, and with a Fourier series that is smoother from one line to the next, each time with other random shifts. That changes the given tables of Seebeck coefficients and conductivities by 1% or less, with a coefficient's size taken as at least 86 μV/K and at most 500.", "The values without an axis are for grains of all orientations side by side. It can conduct under 5% as well along c as it does at best, so the coefficient there is of little use.", "The highest power factor is sought among the dopings of 10¹⁷ to 10²¹ per cm³ that give the coefficient the carriers' own sign, and leave the Fermi level within 0.5 eV of the gap. At 300, 600 and 900 K it is still rising at one of those limits."]}, "run_times": {"this_property": ["r²SCAN+SOC single point with band energies, 5 runs (19 atoms, 49 k-points): from 18 s (bands at 3 k-points) to 8.5 min (bands at 146 k-points) on 16 vCPUs, summing to 21 min.", "BoltzTraP2, band interpolation and Boltzmann transport, 3 runs (19 atoms, 23 bands): from 33 s (254 irreducible k-points) to 48 s (482 irreducible k-points) on 4 vCPUs (AMD EPYC), summing to 1.9 min.", "BoltzTraP2, band interpolation and search for valleys (19 atoms, 23 bands, 195 irreducible k-points): 4 s on 4 vCPUs (AMD EPYC).", "Together these used 5.7 vCPU-hours."]}}